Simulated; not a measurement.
{"formula": "K3NiO2", "space_group": "P4_12_12", "property": "relaxed structure and formation energy", "method": {"name": "r²SCAN", "program": "dft", "known_error": "On oxides and halides in our tests, it missed measured formation enthalpies by 0.07 eV per atom and volumes by 1% on average. Its competing phases and elements may have used any of our builds. Put on one zero, their energies agreed within 0.13 meV per atom in nine of ten, but about one magnetic run in fifty ended in another state."}, "notes": ["A learned potential took the relaxation's first steps, and DFT finished it. No distortion of lower symmetry was looked for, except any that an order of spins or orbitals brings, so the crystal may be unstable against one.", "The hull is built from a list of measured and predicted phases of these elements, in the same method. Most of those were relaxed by a learned potential and then loosely by DFT, which in a few left the potential's cell as it was.", "In our tests the cohesive energies of 22 transition metals missed by 0.4 eV per atom on average, and a compound carries its elements' errors in proportion.", "A label such as K1 counts that element's sites, in the structure's order.", "The formation energy is relative to bcc K, ferromagnetic fcc Ni and O₂ molecules.", "r²SCAN can choose the wrong magnetic order, or give one to a crystal that really has none."], "caution": "Some of these results are doubtful; see the notes after them.", "values": {"formation_energy_eV_per_atom": -1.166, "energy_above_hull_meV_per_atom": 0, "cohesive_energy_eV_per_atom": 3.31, "band_gap_eV": 0.84, "gap_is_direct": false, "least_direct_gap_eV": 0.87, "density_g_per_cm3": 2.77, "volume_Å3_per_atom": 20.77, "magnetic_order": "ferromagnetic", "kind_of_order_is_decided_in_this_method": false, "net_moment_μB_per_formula_unit": 1.0, "dimensions_of_bonding": 3, "is_polar": false, "nearest_neighbours_Å": {"Ni–O": 1.75, "K–O": 2.55}, "neighbours": {"K1": "2 O at 2.55 Å (161° apart) [2 more O at 3.51 Å]", "K2": "4 O at 2.74 to 2.80 Å [KO₄ tetrahedron, angles 103 to 121°]", "Ni": "2 O at 1.75 Å (179° apart)", "O": "1 Ni at 1.75 Å and 5 K at 2.55 to 2.80 Å [ONiK₅ octahedron, angles 76 to 108°]"}, "shortest_distances_of_other_pairs_Å": {"K–K": 3.3, "K–Ni": 3.32}, "lowest_mixture_of_other_formulas": [{"formula": "K2O", "space_group": "Fm-3m", "share_of_atoms": 0.5, "formation_energy_eV_per_atom": -1.167, "structure_is_from": "the Materials Project"}, {"formula": "K2NiO2", "space_group": "I4/mmm", "share_of_atoms": 0.417, "formation_energy_eV_per_atom": -1.336, "structure_is_from": "the Materials Project"}, {"formula": "Ni", "share_of_atoms": 0.083}], "energy_above_that_mixture_meV_per_atom": -26}, "measured": ["Measured at an unlisted temperature: a = 6.036 Å and c = 14.059 Å (Bernhardt and Hoppe, Zeitschrift für anorganische und allgemeine Chemie 619, 969, 1993; COD 1517826). The relaxed volume is 2.7% smaller. In the measured cell, the relaxed fractional coordinates put every atom within 0.04 Å of its measured place.", "Measured: volume 21.34 Å³/atom (diffraction)."], "structure": {"cell": {"a": 6.022, "c": 13.744}, "sites": [["K", "4a", 0.0568, 0.0568, 0], ["K", "8b", 0.0232, 0.4771, 0.6247], ["Ni", "4a", 0.5041, 0.5041, 0], ["O", "8b", 0.1987, 0.2116, 0.2382]], "relaxed_in": "r²SCAN", "before_relaxation": {"source": "a measured one from the Crystallography Open Database", "space_group": "P4_12_12", "cell": {"a": 6.036, "c": 14.059}, "sites": [["K", "4a", 0.0525, 0.0525, 0], ["K", "8b", 0.0191, 0.4787, 0.6232], ["Ni", "4a", 0.5051, 0.5051, 0], ["O", "8b", 0.1995, 0.2111, 0.2393]]}}, "notes_on_the_results": {"notes": ["Another structure of this formula, one built by analogy with a form of K₃CoO₂, in space group Pnma, is level with the crystal, and its volume is about 2% larger.", "The relaxed crystal is itself among the listed phases, one from the Materials Project, and the Materials Project or the COD lists a sample in its space group.", "The magnetic order is undecided, since the lowest states are too close to rank with confidence.", "The gap depends on the order: in r²SCAN and on the same k-points, another state, with opposed spins and no net moment, has a gap that is 0.08 eV wider.", "The band gap is indirect, from Γ to M. Both edges of the gap belong to the minority spin. The least direct gap within one spin lies at M.", "Without a U, the gap in r²SCAN of a compound with moments on an open d shell can be several times too narrow."]}, "run_times": {"relaxation_and_ground_state": ["r²SCAN single point, 2 runs (24 atoms): 26 s (75 k-points, light settings) and 31 s (16 k-points, spin-polarised) on 4 vCPUs (AMD EPYC).", "r²SCAN single point, 16 runs (spin-polarised): from 14 s (24 atoms, 75 k-points, light settings) to 83 s (48 atoms, 54 k-points) on 16 vCPUs (AMD EPYC), summing to 9.2 min.", "r²SCAN relaxation (24 atoms, 75 k-points, spin-polarised, 5 steps): 30 s on 16 vCPUs (AMD EPYC).", "r²SCAN single point with band energies, 2 runs (24 atoms, 108 k-points, spin-polarised): 24 s (bands at 6 k-points) and 48 s (bands at 40 k-points) on 16 vCPUs (AMD EPYC).", "Together these used 3.0 vCPU-hours."]}}